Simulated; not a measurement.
{"formula": "Ag5GaCl8", "space_group": "I-4", "property": "relaxed structure and formation energy", "method": {"name": "r²SCAN+rVV10", "program": "dft"}, "notes": ["A learned potential took the relaxation's first steps, and DFT finished it. No distortion of lower symmetry was looked for, except any that an order of spins or orbitals brings, so the crystal may be unstable against one.", "The hull is built from a list of measured and predicted phases of these elements, in the same method. Most of those were relaxed by a learned potential and then loosely by DFT, which in a few left the potential's cell as it was.", "In our tests the cohesive energies of 22 transition metals missed by 0.4 eV per atom on average, and a compound carries its elements' errors in proportion.", "A label such as Ag1 counts that element's sites, in the structure's order.", "The formation energy is relative to fcc Ag, α-Ga and Cl₂ molecules.", "Our list of phases has no other structure of this formula, so none was compared.", "r²SCAN+rVV10 puts Cu's and Ag's filled d levels too high, so such a compound's gap is typically 1 to 2 eV too narrow, and can close."], "caution": "Some of these results are doubtful; see the notes after them.", "structure": {"cell": {"a": 7.962, "c": 11.911}, "sites": [["Ag", "2a", 0, 0, 0], ["Ag", "8g", 0.195, 0.3356, 0.7262], ["Ga", "2c", 0, 0.5, 0.25], ["Cl", "8g", 0.0157, 0.7358, 0.3451], ["Cl", "8g", 0.0612, 0.2842, 0.913]], "relaxed_in": "r²SCAN+rVV10", "before_relaxation": {"source": "a calculated one from the Alexandria database", "space_group": "I-4", "cell": {"a": 8.298, "c": 13.142}, "sites": [["Ag", "2a", 0, 0, 0], ["Ag", "8g", 0.1819, 0.3154, 0.7442], ["Ga", "2c", 0, 0.5, 0.25], ["Cl", "8g", 0.0078, 0.7246, 0.3404], ["Cl", "8g", 0.0094, 0.2626, 0.8945]]}}, "values": {"formation_energy_eV_per_atom": -0.788, "energy_above_hull_meV_per_atom": 100, "cohesive_energy_eV_per_atom": 2.89, "band_gap_eV": 2.01, "gap_is_direct": true, "least_direct_gap_eV": 2.01, "density_g_per_cm3": 3.93, "volume_Å3_per_atom": 26.97, "magnetic_order": "none", "dimensions_of_bonding": 3, "is_polar": false, "nearest_neighbours_Å": {"Ga–Cl": 2.2, "Ag–Cl": 2.45}, "neighbours": {"Ag1": "4 Cl at 2.54 Å [AgCl₄, with angles of 100 and 132°]", "Ag2": "4 Cl at 2.45 to 3.03 Å and 2 Ag at 2.93 Å [AgCl₄, with angles of 74 to 139°]", "Ga": "4 Cl at 2.20 Å [GaCl₄ tetrahedron, angles 105 to 118°]", "Cl1": "1 Ga at 2.20 Å and 2 Ag at 2.74 and 3.03 Å", "Cl2": "3 Ag (1 at 2.45, 1 at 2.50 and 1 at 2.54 Å)"}, "shortest_distances_of_other_pairs_Å": {"Ag–Ga": 3.62}, "lowest_mixture_of_other_formulas": [{"formula": "AgCl", "space_group": "Fm-3m", "share_of_atoms": 0.571, "formation_energy_eV_per_atom": -0.673, "structure_is_from": "the Materials Project"}, {"formula": "AgGaCl4", "space_group": "P2_1/c", "share_of_atoms": 0.429, "formation_energy_eV_per_atom": -1.174, "structure_is_by_analogy": true}], "energy_above_that_mixture_meV_per_atom": 100}, "notes_on_the_results": {"notes": ["The crystal's relaxation moved far from the starting structure.", "Through its 4 Cl, Ag1 shares corners with 8 Ag (Ag–Cl–Ag 101 to 126°). Through its 4 Cl, Ag2 shares an edge with 1 Ga, and corners with 6 Ag (Ag–Cl–Ag 72 to 126°). Through its 4 Cl, Ga shares edges with 4 Ag.", "No moments survive from a start with parallel spins.", "The band gap is direct, at Γ."], "on_the_method": {"known_error": "On compounds with a large volume per atom in our tests, it missed measured formation enthalpies by 0.06 eV per atom and volumes by 1.7% on average. Its competing phases and elements may have used any of our builds. Put on one zero, their energies agreed within 0.13 meV per atom in nine of ten, but about one magnetic run in fifty ended in another state."}}, "run_times": {"relaxation_and_ground_state": ["The learned potential PET-MAD, first guess at the structure, which DFT may not use (14 atoms): 9 s on 4 vCPUs (AMD EPYC).", "r²SCAN+rVV10 single point (14 atoms, 3×3×3 k-mesh, spin-polarised): 22 s on 4 vCPUs (Intel Xeon).", "r²SCAN+rVV10 single point (14 atoms, 5×5×5 k-mesh): 12 s on 16 vCPUs (Intel Xeon).", "r²SCAN+rVV10 relaxation, 2 runs (14 atoms, 3×3×3 k-mesh): 7 s (2 steps) and 18 s (11 steps) on 16 vCPUs (Intel Xeon).", "r²SCAN+rVV10 single point with band energies (14 atoms, 3×3×3 k-mesh, bands at 35 k-points): 5 s on 16 vCPUs (AMD EPYC).", "r²SCAN+rVV10 single point with band energies (14 atoms, 3×3×3 k-mesh, bands at 3 k-points): 23 s on 4 vCPUs (Intel Xeon).", "Together these used 15 vCPU-minutes."]}}